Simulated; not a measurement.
{"formula": "V8Al3", "space_group": "C2/m", "property": "Bader charges", "method": {"name": "r²SCAN, with Bader's analysis of the density", "program": "our DFT code", "known_error": "In our tests on over 100 crystals, our DFT code's and VASP's mean charges of an element differed by 0.01 e in the median, and by about 0.3 e at most, in perchlorates, where our DFT code's match a calculation with all the electrons."}, "notes": ["Sites are numbered by element in the order of the structure's list, and are given only where an element's atoms differ by 0.05 e or more.", "A Bader charge is not an oxidation state: in a salt it's usually smaller, and in an alloy it also counts how the atoms share the space.", "Our own script averages the atoms' charges, and gives any maximum of the density on a bond between two like atoms of a non-metal or metalloid to those atoms.", "Electrons between the atoms, as in an electride, count as an atom's unless the density has a maximum there.", "The remaining notes are on the crystal's structure and ground state.", "r²SCAN can give a metal moments that are too large, or that the real one lacks, and can choose the wrong order."], "structure": {"cell": {"a": 27.333, "b": 4.317, "c": 2.573, "beta": 93.36}, "sites": [["V", "4i", 0.0915, 0, 0.5477], ["V", "4i", 0.1842, 0, 0.4681], ["V", "4i", 0.2701, 0, 0.1857], ["V", "4i", 0.4548, 0, 0.4305], ["Al", "2a", 0, 0, 0], ["Al", "4i", 0.3644, 0, 0.9329]], "relaxed_in": "r²SCAN", "starting_structure": "a calculated one from the Alexandria database"}, "values": {"mean_charges_e": {"V": 0.04, "Al": -0.1}, "charges_of_unlike_sites_e": {"V1": 0.0, "V2": 0.07, "V3": 0.1, "V4": -0.03, "Al1": 0.04, "Al2": -0.16}, "mean_basin_volumes_Å3": {"V": 13.6, "Al": 14.2}}, "ground_state": {"method": "r²SCAN", "program": "our DFT code", "energy_above_hull_meV_per_atom": 105, "magnetic_order": "antiferromagnetic"}, "notes_on_the_results": {"notes": ["The remaining notes are on the crystal's structure and ground state.", "The crystal's relaxation began in space group Immm with 11 atoms in the primitive cell, and didn't keep that symmetry."]}, "run_times": {"this_property": ["Our DFT code, r²SCAN single point with Bader charges (22 atoms, 400 k-points, spin-polarised): 3.4 min on 16 vCPUs (Intel Xeon)."]}}